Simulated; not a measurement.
{"material": "amorphous SiO₂/largely crystalline HfO₂ with an oxide layer of 50% Al and 50% Y", "family": "dipole layers between amorphous silica and largely crystalline hafnia", "design": {"dopant": "Y", "codopant": "Al", "share": 50}, "added_cations_1e14_per_cm2": {"Al": 3.63, "Y": 3.63}, "method": "Learned potentials made this structure. NEP89 quenched the two films, and PET-MAD relaxed them, and then, with every mass set to 25 u, melted the middle of the stack at 5000 K, held it at 3200 K for 4.5 ps, cooled it to 1400 K in 9 ps and then to 100 K, and relaxed it. r²SCAN at 500 eV (PAW, Γ point, dipole correction) then relaxed it for up to 12 steps, towards 0.12 eV/Å. Atoms tagged 0 stayed where the potentials put them, and those tagged 2 moved as one body. The undoped stacks' and crystalline oxides' values were calculated beforehand in the DFT code, with the same PAW files. A threshold shift is the vacuum step of a blank, which is the same stack with a layer of HfO₂, less this stack's.", "check_against_measurements": "This method missed its check: for six elements, differences between mean shifts were 0.32 V off, where 0.25 was allowed and predicting no change gives 0.44. That supports a large change's direction, and not its size. The other quantities are unchecked. Measured with Al alone, in other stacks: +40 mV for each 10¹⁴/cm² (Suarez-Segovia et al., IEEE Electron Device Letters), and +0.12 V for 0.56 nm of its oxide (Zheng et al., IEEE Transactions on Electron Devices, 2022). Measured with Y alone, in other stacks: −0.14 V for 0.1 nm of its oxide, and −0.22 V for 0.7 nm (Zheng et al., IEEE Transactions on Electron Devices, 2022).", "limits": "There is no silicon channel, gate metal or fixed charge, and the layer was put at the interface by hand. The potentials have no explicit long-range electrostatics. PET-MAD's energies favour large dipoles more than r²SCAN's do, so it probably exaggerates differences between layers. The slab's free faces can set its gap. The melt's height is fixed by an assumed volume for each oxide, which the added thickness mostly repeats.", "note": "This is one small glass. Its step scatters from glass to glass by 0.6 to 1.2 V, depending on the layer, so only the mean of many is a prediction. A state's shares are as the DFT code divides it among the atoms, and another division would give other shares.", "zero_of_the_shifts": "The blank only adds HfO₂ to HfO₂, which should shift nothing, yet its vacuum step lies 0.26 ± 0.05 V from that of the stack with no layer, for an unknown cause. So the zero of these shifts is unsure by about that much, and those from the blank were mostly more negative than the measured ones. This layer's mean shift is negative from the blank and positive from the stack with no layer, so the calculation doesn't show which way it moves a threshold.", "threshold_shift_of_all_cells_V": {"mean": -0.181, "standard_error": 0.07, "cells": 128, "mean_from_the_stack_with_no_layer": 0.084}, "r2SCAN": {"vacuum_step_hafnia_less_silica_eV": -2.465, "slab_gap_eV": 3.832, "highest_filled_state_shares": {"O": 0.96, "Si": 0.03, "Hf": 0.0, "Y": 0.0, "Al": 0.0}, "lowest_empty_state_shares": {"O": 0.39, "Si": 0.0, "Hf": 0.61, "Y": 0.0, "Al": 0.0}, "threshold_shift_V": 1.043, "largest_force_left_eV_per_angstrom": 0.068, "dopants": {"Al": {"effective_coordination_number": 4.15, "oxygen_bond_angstrom": 1.788, "share_of_its_oxygens_on_Si": 0.47, "share_of_its_oxygens_on_Hf": 0.47}, "Y": {"effective_coordination_number": 5.58, "oxygen_bond_angstrom": 2.283, "share_of_its_oxygens_on_Si": 0.5, "share_of_its_oxygens_on_Hf": 0.6}}, "Si_O_Si_bridges": 41, "oxygens_on_one_Si": 14, "O_O_bonds": 0}, "structure_from_the_learned_potentials": {"cell_angstrom": [10.5, 10.5, 28.0], "elements": "O O Si O O O O O O Si Si O Si Si Si O O O Si O O O Si O O O Si Si O O Si O O O Si O Si O O Si O O O O O Si O Si O Si Si O O Si Si Si O O O O O Si O O O O Si Si O O O O Hf Hf O Hf O O Hf O Hf O O Hf Hf O Hf O Hf O O O O O O Hf O O O O O Hf O Hf O O Hf Hf O O Hf O O O O O O O O O Hf O O O O Hf O O Hf Hf Hf O O Hf O Hf Hf O O O O O Hf O Y O O Y O O O O O Y O Al Al O O Y Al Al O O", "tags": "10000100011111010100010000011110100100011101110110011100100100010010101011121212111122212122221111112211112121212221212212112212111122222222112211111111111111111111", "positions_angstrom": [[5.174, 4.693, 10.018], [2.27, 1.735, 8.212], [4.449, 5.534, 6.014], [8.019, 7.15, 5.022], [8.524, 3.012, 6.246], [1.098, 4.133, 10.027], [5.318, 6.712, 5.274], [0.569, 9.319, 8.462], [6.514, 10.289, 7.512], [2.881, 0.759, 9.44], [0.009, 7.246, 14.159], [5.804, 8.76, 9.543], [2.321, 1.733, 13.677], [4.795, 0.894, 11.774], [6.81, 8.898, 8.33], [6.34, 5.919, 15.118], [5.598, 1.404, 5.649], [8.333, 9.034, 8.937], [6.651, 0.181, 5.914], [6.735, 7.722, 7.22], [9.37, 0.597, 7.666], [5.088, 9.763, 11.85], [8.494, 4.187, 7.359], [1.124, 5.967, 8.137], [9.398, 8.479, 6.713], [2.342, 7.92, 6.991], [1.857, 1.486, 6.624], [9.961, 3.764, 9.964], [4.263, 1.218, 10.241], [10.06, 6.133, 15.28], [5.219, 4.895, 14.398], [7.057, 4.287, 8.059], [3.256, 5.839, 11.701], [2.818, 5.676, 5.92], [5.484, 4.293, 8.404], [1.138, 6.37, 13.283], [4.62, 2.615, 6.147], [8.17, 0.663, 5.477], [8.886, 5.684, 6.943], [5.962, 8.583, 11.139], [3.618, 1.382, 12.817], [5.468, 7.076, 11.4], [1.88, 10.378, 6.392], [2.359, 8.446, 12.237], [9.472, 2.685, 10.997], [0.693, 5.689, 9.662], [4.791, 5.529, 7.61], [2.066, 6.9, 11.963], [7.53, 8.648, 11.537], [1.972, 9.331, 7.626], [1.638, 6.504, 6.671], [4.87, 5.739, 17.486], [6.076, 1.631, 12.394], [4.848, 5.579, 11.389], [9.27, 1.555, 6.342], [6.573, 7.714, 5.6], [9.604, 5.419, 10.054], [0.367, 1.914, 6.065], [4.869, 4.063, 5.415], [5.914, 3.493, 14.849], [4.868, 2.918, 7.748], [9.285, 6.987, 6.06], [3.149, 9.836, 8.618], [5.402, 4.886, 12.751], [9.59, 3.572, 8.387], [6.321, 9.27, 5.127], [8.836, 9.072, 12.366], [9.541, 9.507, 7.969], [1.841, 0.49, 10.646], [3.066, 2.214, 5.827], [1.205, 6.885, 10.598], [0.346, 6.641, 5.669], [4.974, 4.287, 18.872], [8.191, 4.229, 18.803], [4.354, 8.111, 17.041], [3.03, 0.52, 21.441], [6.472, 0.265, 19.284], [8.28, 9.612, 20.962], [4.759, 9.327, 18.905], [6.528, 7.207, 22.975], [10.099, 1.787, 17.141], [8.16, 5.663, 17.274], [10.028, 5.576, 19.175], [6.472, 1.582, 17.546], [10.029, 5.768, 21.452], [3.026, 4.394, 22.926], [8.283, 3.103, 22.548], [6.57, 5.474, 19.399], [4.781, 8.355, 22.546], [6.505, 8.271, 18.615], [1.281, 6.884, 21.16], [4.778, 1.638, 21.155], [4.78, 6.886, 21.157], [3.028, 9.644, 22.909], [6.576, 2.987, 19.072], [8.299, 9.439, 18.822], [6.552, 1.018, 15.428], [1.281, 2.913, 13.277], [8.285, 0.417, 17.428], [10.09, 0.22, 19.294], [10.028, 7.206, 22.975], [3.03, 5.767, 21.452], [3.021, 0.212, 19.129], [1.093, 4.166, 18.853], [8.015, 2.942, 17.055], [1.662, 2.552, 17.852], [6.529, 5.77, 21.449], [3.061, 1.272, 17.105], [10.034, 1.953, 22.969], [0.605, 8.534, 14.88], [8.28, 8.358, 22.547], [10.09, 0.635, 15.374], [8.285, 4.362, 20.969], [1.284, 1.638, 21.15], [1.275, 9.61, 20.962], [4.525, 2.646, 17.65], [6.532, 9.65, 22.918], [3.084, 8.088, 19.271], [4.785, 9.611, 20.963], [10.034, 4.396, 22.926], [1.212, 9.423, 18.847], [3.03, 1.95, 22.975], [8.475, 8.194, 16.902], [1.325, 7.902, 17.415], [4.775, 4.36, 20.97], [4.779, 3.103, 22.55], [1.193, 0.145, 17.14], [6.53, 4.397, 22.92], [3.006, 6.731, 17.795], [6.434, 7.106, 16.812], [10.009, 6.848, 17.466], [3.017, 5.199, 19.278], [8.278, 6.887, 21.158], [10.032, 0.519, 21.442], [6.53, 1.956, 22.971], [1.28, 8.354, 22.547], [6.53, 0.521, 21.444], [3.032, 7.204, 22.978], [10.029, 9.648, 22.917], [8.281, 1.638, 21.156], [3.678, 5.095, 14.844], [2.617, 2.156, 15.249], [1.282, 3.102, 22.548], [1.28, 4.358, 20.967], [8.288, 4.338, 15.355], [8.263, 2.75, 13.871], [1.392, 0.337, 13.491], [8.115, 9.926, 15.383], [8.406, 10.34, 13.284], [6.188, 8.698, 15.49], [10.329, 3.384, 15.96], [3.055, 10.119, 15.54], [10.176, 9.632, 11.662], [1.584, 4.409, 14.994], [9.88, 3.042, 18.88], [1.169, 10.124, 15.293], [1.41, 9.85, 11.864], [1.411, 5.399, 17.232], [4.897, 0.106, 17.249], [9.788, 1.67, 12.85], [6.606, 2.108, 13.992], [4.637, 9.447, 15.877], [9.934, 8.218, 19.005], [9.215, 7.746, 13.297]]}, "structure_after_r2SCAN": {"cell_angstrom": [10.5, 10.5, 28.0], "elements": "O O Si O O O O O O Si Si O Si Si Si O O O Si O O O Si O O O Si Si O O Si O O O Si O Si O O Si O O O O O Si O Si O Si Si O O Si Si Si O O O O O Si O O O O Si Si O O O O Hf Hf O Hf O O Hf O Hf O O Hf Hf O Hf O Hf O O O O O O Hf O O O O O Hf O Hf O O Hf Hf O O Hf O O O O O O O O O Hf O O O O Hf O O Hf Hf Hf O O Hf O Hf Hf O O O O O Hf O Y O O Y O O O O O Y O Al Al O O Y Al Al O O", "tags": "10000100011111010100010000011110100100011101110110011100100100010010101011121212111122212122221111112211112121212221212212112212111122222222112211111111111111111111", "positions_angstrom": [[5.178, 4.629, 9.99], [2.27, 1.735, 8.212], [4.449, 5.534, 6.014], [8.019, 7.15, 5.022], [8.524, 3.012, 6.246], [1.105, 4.125, 10.011], [5.318, 6.712, 5.274], [0.569, 9.319, 8.462], [6.514, 10.289, 7.512], [2.894, 0.759, 9.402], [-0.021, 7.094, 13.955], [5.751, 8.665, 9.484], [2.358, 1.587, 13.463], [4.864, 0.797, 11.641], [6.81, 8.898, 8.33], [6.392, 5.702, 14.887], [5.598, 1.404, 5.649], [8.328, 9.05, 8.941], [6.651, 0.181, 5.914], [6.735, 7.722, 7.22], [9.37, 0.597, 7.666], [5.132, 9.671, 11.792], [8.494, 4.187, 7.359], [1.124, 5.967, 8.137], [9.398, 8.479, 6.713], [2.342, 7.92, 6.991], [1.857, 1.486, 6.624], [9.971, 3.766, 9.949], [4.307, 1.168, 10.148], [10.04, 5.956, 15.041], [5.229, 4.683, 14.261], [7.057, 4.287, 8.059], [3.259, 5.724, 11.637], [2.818, 5.676, 5.92], [5.484, 4.293, 8.404], [1.175, 6.266, 13.148], [4.62, 2.615, 6.147], [8.17, 0.663, 5.477], [8.886, 5.684, 6.943], [5.953, 8.468, 11.066], [3.722, 1.269, 12.72], [5.441, 6.988, 11.411], [1.88, 10.378, 6.392], [2.46, 8.365, 12.177], [9.463, 2.672, 10.951], [0.697, 5.677, 9.646], [4.791, 5.529, 7.61], [2.126, 6.833, 11.878], [7.537, 8.47, 11.366], [1.972, 9.331, 7.626], [1.638, 6.504, 6.671], [4.931, 5.522, 17.224], [6.165, 1.545, 12.17], [4.846, 5.488, 11.34], [9.27, 1.555, 6.342], [6.573, 7.714, 5.6], [9.62, 5.418, 10.071], [0.367, 1.914, 6.065], [4.869, 4.063, 5.415], [5.912, 3.272, 14.694], [4.868, 2.918, 7.748], [9.285, 6.987, 6.06], [3.149, 9.836, 8.618], [5.394, 4.693, 12.632], [9.59, 3.572, 8.387], [6.321, 9.27, 5.127], [8.882, 8.889, 12.118], [9.541, 9.507, 7.969], [1.865, 0.48, 10.616], [3.066, 2.214, 5.827], [1.249, 6.887, 10.535], [0.346, 6.641, 5.669], [5.002, 4.034, 18.56], [8.22, 3.972, 18.499], [4.384, 7.875, 16.709], [3.058, 0.233, 21.121], [6.497, 0.008, 18.973], [8.308, 9.325, 20.642], [4.782, 9.069, 18.584], [6.557, 6.92, 22.656], [10.112, 1.581, 16.862], [8.195, 5.443, 17.015], [10.067, 5.325, 18.883], [6.507, 1.339, 17.241], [10.058, 5.481, 21.132], [3.054, 4.106, 22.606], [8.311, 2.816, 22.229], [6.602, 5.207, 19.098], [4.809, 8.068, 22.226], [6.523, 8.019, 18.348], [1.309, 6.597, 20.84], [4.806, 1.351, 20.836], [4.808, 6.599, 20.838], [3.056, 9.357, 22.589], [6.608, 2.734, 18.76], [8.322, 9.189, 18.508], [6.608, 0.792, 15.15], [1.338, 2.767, 13.034], [8.32, 0.178, 17.133], [10.116, -0.041, 18.989], [10.056, 6.919, 22.655], [3.058, 5.48, 21.132], [3.051, -0.051, 18.819], [1.126, 3.92, 18.541], [8.064, 2.706, 16.764], [1.688, 2.286, 17.604], [6.557, 5.483, 21.13], [3.094, 1.032, 16.832], [10.062, 1.666, 22.649], [0.498, 8.408, 14.683], [8.308, 8.07, 22.227], [10.111, 0.51, 15.078], [8.313, 4.075, 20.65], [1.312, 1.35, 20.83], [1.303, 9.322, 20.642], [4.552, 2.392, 17.367], [6.56, 9.362, 22.598], [3.132, 7.817, 18.95], [4.813, 9.323, 20.643], [10.063, 4.109, 22.607], [1.235, 9.167, 18.53], [3.058, 1.663, 22.656], [8.487, 7.97, 16.634], [1.357, 7.66, 17.119], [4.803, 4.073, 20.65], [4.807, 2.816, 22.231], [1.194, -0.087, 16.847], [6.558, 4.109, 22.6], [3.05, 6.474, 17.467], [6.478, 6.905, 16.534], [10.036, 6.607, 17.199], [3.045, 4.942, 18.961], [8.306, 6.6, 20.838], [10.06, 0.231, 21.123], [6.558, 1.669, 22.652], [1.308, 8.066, 22.227], [6.558, 0.234, 21.124], [3.06, 6.917, 22.658], [10.057, 9.36, 22.598], [8.309, 1.35, 20.836], [3.702, 4.938, 14.731], [2.599, 1.983, 15.042], [1.311, 2.815, 22.228], [1.308, 4.071, 20.647], [8.331, 4.166, 15.097], [8.296, 2.577, 13.676], [1.431, 0.194, 13.29], [8.17, 9.695, 15.088], [8.475, 10.179, 13.013], [6.232, 8.493, 15.199], [10.369, 3.222, 15.725], [3.075, 9.914, 15.271], [10.255, 9.379, 11.437], [1.6, 4.238, 14.744], [9.908, 2.804, 18.608], [1.183, 9.964, 15.03], [1.457, 9.705, 11.695], [1.441, 5.168, 16.933], [4.937, -0.139, 16.94], [9.832, 1.514, 12.673], [6.652, 1.943, 13.786], [4.665, 9.222, 15.558], [9.961, 7.971, 18.713], [9.198, 7.563, 13.075]]}, "run_times": ["melt and quench of 2 cells with the learned potential PET-MAD, 64 runs (164 atoms): 1,967 to 5,320 s each on 4 vCPUs (AMD EPYC, Intel Xeon).", "r²SCAN relaxation, 128 runs (164 atoms): 101 to 835 s each on 16 vCPUs (AMD EPYC, Intel Xeon).", "HSE06 single point, 4 runs (164 atoms): 487 to 615 s each on 16 vCPUs (AMD EPYC)."]}